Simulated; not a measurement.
{"formula": "Zn3(AsO4)2·8H2O", "space_group": "C2/m", "property": "Raman spectrum", "method": {"name": "harmonic modes at Γ, from force constants by displacements in r²SCAN+rVV10, and Born charges and Raman tensors by perturbation theory in r²SCAN, with Placzek's formula for a powder's areas at 532 nm and 300 K, off resonance", "program": "The DFT code, with our own scripts for the modes, their symmetries and their areas", "known_error": "In our tests on 40 insulators, half of 110 measured Raman lines were met within 1.4%, and nine in ten within 7%; the line of largest area was the one that is measured strongest in 8 of 10 crystals (whose spectra we took from memory), and no efficiency was set against a measured one."}, "notes": ["Strongest means of largest area. Widths aren't calculated, and a narrow line may stand taller.", "Only a few kinds of bond are examined in naming a mode's motion, so it may also stretch others.", "The remaining notes are on the crystal's structure and ground state.", "The gap in r²SCAN+rVV10 is typically 20 to 30% too narrow, by our tests."], "caution": "Some of these results are doubtful; see the notes after them.", "values": {"lines_allowed_by_symmetry": 54, "strongest_line_cm-1": 3206, "strongest_line_percent_of_area": 12, "strongest_line_efficiency_1e-9_per_cm_per_sr": 62, "total_efficiency_1e-9_per_cm_per_sr": 520, "lines": [{"frequency_cm-1": 74, "symmetry": "Bg", "area_percent_of_strongest": 3, "kinetic_energy_and_motion": "O 53%, As 31%"}, {"frequency_cm-1": 109, "symmetry": "Ag", "area_percent_of_strongest": 8, "kinetic_energy_and_motion": "O 55%, As 43%; shifts AsO₄ groups"}, {"frequency_cm-1": 113, "symmetry": "Bg", "area_percent_of_strongest": 2, "kinetic_energy_and_motion": "Zn 72%, O 25%"}, {"frequency_cm-1": 127, "symmetry": "Bg", "area_percent_of_strongest": "<1", "kinetic_energy_and_motion": "Zn 76%, O 20%"}, {"frequency_cm-1": 147, "symmetry": "Ag", "area_percent_of_strongest": 9, "kinetic_energy_and_motion": "O 42%, Zn 30%, As 26%"}, {"frequency_cm-1": 166, "symmetry": "Bg", "area_percent_of_strongest": 7, "kinetic_energy_and_motion": "O 70%, As 20%; shifts H₂O groups"}, {"frequency_cm-1": 174, "symmetry": "Ag", "area_percent_of_strongest": 8, "kinetic_energy_and_motion": "O 72%"}, {"frequency_cm-1": 183, "symmetry": "Ag", "area_percent_of_strongest": 5, "kinetic_energy_and_motion": "O 88%; shifts H₂O groups"}, {"frequency_cm-1": 196, "symmetry": "Bg", "area_percent_of_strongest": 4, "kinetic_energy_and_motion": "O 88%; shifts H₂O groups"}, {"frequency_cm-1": 205, "symmetry": "Bg", "area_percent_of_strongest": 7, "kinetic_energy_and_motion": "O 84%; shifts H₂O groups"}, {"frequency_cm-1": 215, "symmetry": "Ag", "area_percent_of_strongest": 5, "kinetic_energy_and_motion": "O 60%, Zn 29%"}, {"frequency_cm-1": 220, "symmetry": "Bg", "area_percent_of_strongest": 9, "kinetic_energy_and_motion": "O 87%; shifts H₂O groups"}, {"frequency_cm-1": 231, "symmetry": "Ag", "area_percent_of_strongest": 35, "kinetic_energy_and_motion": "O 60%, As 25%"}, {"frequency_cm-1": 231, "symmetry": "Bg", "area_percent_of_strongest": 4, "kinetic_energy_and_motion": "O 89%; shifts H₂O groups"}, {"frequency_cm-1": 258, "symmetry": "Ag", "area_percent_of_strongest": 6, "kinetic_energy_and_motion": "O 84%; shifts H₂O groups"}, {"frequency_cm-1": 261, "symmetry": "Bg", "area_percent_of_strongest": 3, "kinetic_energy_and_motion": "O 91%; turns AsO₄ groups"}, {"frequency_cm-1": 289, "symmetry": "Ag", "area_percent_of_strongest": 19, "kinetic_energy_and_motion": "O 87%; shifts H₂O groups"}, {"frequency_cm-1": 296, "symmetry": "Bg", "area_percent_of_strongest": 4, "kinetic_energy_and_motion": "O 85%; shifts H₂O groups"}, {"frequency_cm-1": 318, "symmetry": "Ag", "area_percent_of_strongest": 10, "kinetic_energy_and_motion": "O 88%; shifts H₂O groups"}, {"frequency_cm-1": 341, "symmetry": "Bg", "area_percent_of_strongest": 4, "kinetic_energy_and_motion": "O 87%; stretches Zn–O"}, {"frequency_cm-1": 347, "symmetry": "Ag", "area_percent_of_strongest": 6, "kinetic_energy_and_motion": "O 73%, As 17%; stretches Zn–O"}, {"frequency_cm-1": 382, "symmetry": "Ag", "area_percent_of_strongest": 15, "kinetic_energy_and_motion": "O 85%"}, {"frequency_cm-1": 397, "symmetry": "Bg", "area_percent_of_strongest": 11, "kinetic_energy_and_motion": "O 92%; bends AsO₄ groups"}, {"frequency_cm-1": 438, "symmetry": "Ag", "area_percent_of_strongest": 18, "kinetic_energy_and_motion": "O 87%; bends AsO₄ groups"}, {"frequency_cm-1": 442, "symmetry": "Bg", "area_percent_of_strongest": 15, "kinetic_energy_and_motion": "O 84%; bends AsO₄ groups"}, {"frequency_cm-1": 455, "symmetry": "Ag", "area_percent_of_strongest": 22, "kinetic_energy_and_motion": "O 90%; bends AsO₄ groups"}, {"frequency_cm-1": 653, "symmetry": "Ag", "area_percent_of_strongest": 4, "kinetic_energy_and_motion": "H 94%; turns H₂O groups"}, {"frequency_cm-1": 654, "symmetry": "Bg", "area_percent_of_strongest": 2, "kinetic_energy_and_motion": "H 96%; turns H₂O groups"}, {"frequency_cm-1": 665, "symmetry": "Bg", "area_percent_of_strongest": 1, "kinetic_energy_and_motion": "H 93%; turns H₂O groups"}, {"frequency_cm-1": 720, "symmetry": "Ag", "area_percent_of_strongest": 7, "kinetic_energy_and_motion": "H 90%; turns H₂O groups"}, {"frequency_cm-1": 730, "symmetry": "Bg", "area_percent_of_strongest": "<1", "kinetic_energy_and_motion": "H 93%; turns H₂O groups"}, {"frequency_cm-1": 757, "symmetry": "Ag", "area_percent_of_strongest": 10, "kinetic_energy_and_motion": "O 54%, H 33%; stretches As–O antisymmetrically"}, {"frequency_cm-1": 786, "symmetry": "Ag", "area_percent_of_strongest": 93, "kinetic_energy_and_motion": "O 79%; stretches As–O"}, {"frequency_cm-1": 801, "symmetry": "Bg", "area_percent_of_strongest": 4, "kinetic_energy_and_motion": "O 65%, H 20%, As 16%; stretches As–O antisymmetrically"}, {"frequency_cm-1": 821, "symmetry": "Ag", "area_percent_of_strongest": 25, "kinetic_energy_and_motion": "H 55%, O 41%; turns H₂O groups"}, {"frequency_cm-1": 829, "symmetry": "Bg", "area_percent_of_strongest": 5, "kinetic_energy_and_motion": "H 82%; turns H₂O groups"}, {"frequency_cm-1": 857, "symmetry": "Ag", "area_percent_of_strongest": 59, "kinetic_energy_and_motion": "O 83%; stretches As–O"}, {"frequency_cm-1": 896, "symmetry": "Bg", "area_percent_of_strongest": "<1", "kinetic_energy_and_motion": "H 91%; turns H₂O groups"}, {"frequency_cm-1": 901, "symmetry": "Ag", "area_percent_of_strongest": 4, "kinetic_energy_and_motion": "H 91%; turns H₂O groups"}, {"frequency_cm-1": 945, "symmetry": "Bg", "area_percent_of_strongest": "<1", "kinetic_energy_and_motion": "H 93%; turns H₂O groups"}, {"frequency_cm-1": 987, "symmetry": "Ag", "area_percent_of_strongest": 7, "kinetic_energy_and_motion": "H 92%; turns H₂O groups"}, {"frequency_cm-1": 1036, "symmetry": "Ag", "area_percent_of_strongest": 3, "kinetic_energy_and_motion": "H 96%; turns H₂O groups"}, {"frequency_cm-1": 1605, "symmetry": "Bg", "area_percent_of_strongest": 1, "kinetic_energy_and_motion": "H 94%; bends H₂O groups"}, {"frequency_cm-1": 1646, "symmetry": "Bg", "area_percent_of_strongest": "<1", "kinetic_energy_and_motion": "H 94%; bends H₂O groups"}, {"frequency_cm-1": 1673, "symmetry": "Ag", "area_percent_of_strongest": "<1", "kinetic_energy_and_motion": "H 94%; bends H₂O groups"}, {"frequency_cm-1": 1701, "symmetry": "Ag", "area_percent_of_strongest": "<1", "kinetic_energy_and_motion": "H 95%; bends H₂O groups"}, {"frequency_cm-1": 3145, "symmetry": "Bg", "area_percent_of_strongest": 30, "kinetic_energy_and_motion": "H 93%; stretches O–H"}, {"frequency_cm-1": 3167, "symmetry": "Bg", "area_percent_of_strongest": 7, "kinetic_energy_and_motion": "H 94%; stretches O–H"}, {"frequency_cm-1": 3190, "symmetry": "Ag", "area_percent_of_strongest": 84, "kinetic_energy_and_motion": "H 92%; stretches O–H antisymmetrically"}, {"frequency_cm-1": 3206, "symmetry": "Ag", "area_percent_of_strongest": 100, "kinetic_energy_and_motion": "H 95%; stretches O–H"}, {"frequency_cm-1": 3366, "symmetry": "Bg", "area_percent_of_strongest": 19, "kinetic_energy_and_motion": "H 95%; stretches O–H"}, {"frequency_cm-1": 3374, "symmetry": "Ag", "area_percent_of_strongest": 87, "kinetic_energy_and_motion": "H 95%; stretches O–H"}, {"frequency_cm-1": 3479, "symmetry": "Bg", "area_percent_of_strongest": 17, "kinetic_energy_and_motion": "H 93%; stretches O–H"}, {"frequency_cm-1": 3492, "symmetry": "Ag", "area_percent_of_strongest": 27, "kinetic_energy_and_motion": "H 93%; stretches O–H"}], "optical_modes_by_where_symmetry_allows_them": {"Raman": "28Ag + 26Bg", "infrared": "25Au + 29Bu"}, "mean_electronic_permittivity": 2.81}, "structure": {"cell": {"a": 10.18, "b": 13.063, "c": 4.724, "beta": 105.2}, "sites": [["Zn", "2a", 0, 0, 0], ["Zn", "4g", 0, 0.3816, 0], ["H", "8j", 0.0346, 0.2132, 0.2813], ["H", "8j", 0.1224, 0.083, 0.64], ["H", "8j", 0.1261, 0.2965, 0.4869], ["H", "8j", 0.1879, 0.1322, 0.9509], ["As", "4i", 0.315, 0, 0.3742], ["O", "4i", 0.1474, 0, 0.3804], ["O", "4i", 0.4063, 0, 0.7279], ["O", "8j", 0.0992, 0.1176, 0.8077], ["O", "8j", 0.1003, 0.2684, 0.2865], ["O", "8j", 0.159, 0.3895, 0.7901]], "relaxed_in": "r²SCAN+rVV10", "starting_structure": "a measured one from the Crystallography Open Database"}, "ground_state": {"method": "r²SCAN+rVV10", "program": "dft", "energy_above_hull_meV_per_atom": 0, "magnetic_order": "none"}, "notes_on_the_results": {"notes": ["The line at 786 cm⁻¹ is 93% as strong as the strongest, so a small error could make them change places.", "In the vibration at 3206 cm⁻¹, with the largest move of an atom taken as 0.1 Å, the first-order changes of length include −0.01 to +0.11 Å for O–H (0.98 to 0.99 Å long).", "For the three strongest lines, the sites with at least 15% of the kinetic energy are: H2 (81%) in the Ag line at 3206 cm⁻¹; O5 (65%) in the Ag line at 786 cm⁻¹; H3 (88%) in the Ag line at 3374 cm⁻¹. An element's sites are numbered in the structure's order.", "A separate calculation of its harmonic spectrum, by frozen waves, found no imaginary mode at its own wavevectors.", "The remaining notes are on the crystal's structure and ground state.", "Learned potentials relaxed some other structures of this formula and put them higher, and DFT didn't calculate them, so one may still be lower."]}, "run_times": {"this_property": ["r²SCAN+rVV10 finite-difference Γ-point phonons with their ground state (37 atoms, 36 k-points): 7.0 min on 16 vCPUs (Intel Xeon).", "r²SCAN DFPT permittivity and Born charges with their ground state (37 atoms, 36 k-points, further k-points of its own for the field's response): 18 s on 16 vCPUs (AMD EPYC).", "r²SCAN DFPT Raman tensors and χ⁽²⁾ with their ground state (37 atoms, 16 k-points, 45-point k-mesh for the density and further k-points of its own for the field's response): 80 s on 16 vCPUs (Intel Xeon).", "Together these used 2.3 vCPU-hours."]}}